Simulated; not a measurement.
{"formula": "Zn7Ga3", "space_group": "P-1", "property": "Bader charges", "method": {"name": "r²SCAN, with Bader's analysis of the density", "program": "our DFT code", "known_error": "In our tests on over 100 crystals, our DFT code's and VASP's mean charges of an element differed by 0.01 e in the median, and by about 0.3 e at most, in perchlorates, where our DFT code's match a calculation with all the electrons."}, "notes": ["A Bader charge is not an oxidation state: in a salt it's usually smaller, and in an alloy it also counts how the atoms share the space.", "Our own script averages the atoms' charges, and gives any maximum of the density on a bond between two like atoms of a non-metal or metalloid to those atoms.", "Electrons between the atoms, as in an electride, count as an atom's unless the density has a maximum there."], "caution": "The crystal's structure or ground state is in some doubt; see the notes after the results.", "structure": {"cell": {"a": 4.096, "b": 5.477, "c": 7.263, "alpha": 101.6, "beta": 91.62, "gamma": 98.34}, "sites": [["Zn", "1a", 0, 0, 0], ["Zn", "2i", 0.2398, 0.6003, 0.4167], ["Zn", "2i", 0.3835, 0.6965, 0.7872], ["Zn", "2i", 0.4447, 0.208, 0.8224], ["Ga", "1c", 0, 0.5, 0], ["Ga", "2i", 0.1348, 0.0906, 0.3696]], "relaxed_in": "r²SCAN", "starting_structure": "a calculated one from the Alexandria database"}, "values": {"mean_charges_e": {"Zn": 0.03, "Ga": -0.06}, "mean_basin_volumes_Å3": {"Zn": 15.1, "Ga": 17.3}}, "ground_state": {"method": "r²SCAN", "program": "our DFT code", "energy_above_hull_meV_per_atom": 58, "magnetic_order": "none"}, "notes_on_the_results": {"notes": ["The remaining notes are on the crystal's structure and ground state.", "Started from a learned potential's guess instead, DFT relaxes the crystal into another form, with space group P-1 and 16.83 Å³ per atom, which is 16 meV per atom lower, and which the energy above the hull doesn't count."]}, "run_times": {"this_property": ["Our DFT code, r²SCAN single point with Bader charges (10 atoms, 576 k-points): 26 s on 16 vCPUs (AMD EPYC)."]}}